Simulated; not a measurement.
{"material": "amorphous Hf₅₉Al₃₅Y₆ oxide", "family": "amorphous high-κ oxides", "design": {"base": "Hf", "second": "Y", "second_percent": 6, "third": "Al", "third_percent": 35, "fourth": null, "fourth_percent": 0, "nitrogen": 0}, "nominal_atomic_percent": {"Al": 12.52, "Hf": 21.11, "O": 64.22, "Y": 2.15}, "method": "One cell of this glass, which learned potentials quenched from the melt and DFT then relaxed. One cell's values scatter about the glass's. Springs kept the hot anions from pairing. So fast a quench leaves more disorder than a real glass has, and the composition may really crystallise or unmix. VASP then calculated the cells in r²SCAN+rVV10 at one k-point, without spin. A cell counts as relaxed if no force is over 0.15 eV/Å. A learned potential proposes how the ions follow a strain or a field, and directions in which it slides are pinned. That can leave one cell's modulus a fifth too high. The moduli are Voigt's averages, an upper bound. Neighbours are counted within 1.32 times the cation's usual distance to its three nearest anions, and their means are over the cations. The mean bond length averages each kind of bond's median. The formation energy is from the elements' crystals and molecules, whose runs had their own cutoff and k-meshes, with no correction. The electrons' responses are plain r²SCAN's. The spectrum is of independent electrons on a finer mesh, with the empty bands raised by HSE06's shift. Tauc's line is fitted where α is 30,000 to 200,000 per cm, and no gap is given where it ends well below the cells' lowest transitions. The index is at 633 nm, from ε∞ in a finite field, with that spectrum's dispersion.", "check_against_measurements": {"summary": "Against measurements on dense films and bulk glasses of oxides and oxynitrides, this method's mean error, and its root-mean-square error in a change, were: density 1% low and 5% (45 cases); Young's modulus 18% low and 21% (29 cases); index 1% high and 3% (34 cases); dielectric constant κ 3% low and 37% (76 cases); Tauc gap 13% low and 23% (31 cases, and 1 with no value). Over amorphous materials of all sorts, they were 1% high and 2% for 50 bond lengths, and 1% high and 13% for 53 coordination numbers. No formation energy or thermal conductivity was compared.", "properties": {"density": {"bar": "met", "least_change_taken_as_resolved": "12%"}, "Young's modulus": {"bar": "missed, with an error in a change of 21% (23% among films), against a bar of 11% and 64% for predicting no change", "least_change_taken_as_resolved": "26%"}, "refractive index": {"bar": "missed, with an error in a change of 4.1% among films, against a bar of 3.5% and 19% for predicting no change", "least_change_taken_as_resolved": "7%"}, "dielectric constant κ": {"bar": "missed, with an error in a change of 37% (45% among films), against a bar of 15% and 90% for predicting no change", "least_change_taken_as_resolved": "57%"}, "Tauc gap": {"bar": "missed, with an error in a change of 23%, against a bar of 9% and 39% for predicting no change", "least_change_taken_as_resolved": "26%"}, "mean bond length": {"bar": "missed, with an error in a change of 2.7% among films, against a bar of 2% and 22% for predicting no change", "least_change_taken_as_resolved": "4%"}, "mean coordination number": {"bar": "missed, with an error in a change of 13% (15% among films), against a bar of 10% and 69% for predicting no change", "least_change_taken_as_resolved": "17%"}}}, "atoms_in_the_cell": {"Al": 12, "Hf": 21, "O": 63, "Y": 2}, "density_g_per_cm3": 7.656, "youngs_modulus_gpa": 166.562, "mean_coordination": 5.971, "mean_bond_length_angstrom": 2.051, "formation_energy_ev_per_atom": -3.581, "static_dielectric_constant": 15.818, "refractive_index": 1.987, "tauc_gap_ev": 5.625, "bulk_modulus_gpa": 145.259, "shear_modulus_gpa": 63.627, "electronic_dielectric_constant": 3.849, "hse06_gap_between_levels_at_gamma_ev": 5.649, "failures": [], "structure_from_the_learned_potential": {"cubic_cell_side_angstrom": 10.479, "positions_angstrom": {"Al": [[9.342, 7.11, 1.218], [10.112, 0.328, 8.71], [4.763, 9.443, 7.655], [3.43, 5.635, 3.817], [5.42, 3.794, 5.718], [10.465, 9.647, 2.912], [6.77, 8.68, 5.976], [9.841, 3.894, 2.687], [2.273, 9.218, 8.257], [6.386, 4.023, 2.876], [5.904, 6.576, 4.451], [5.572, 6.596, 0.928]], "Hf": [[8.035, 4.258, 0.405], [0.557, 3.679, 5.532], [8.573, 0.923, 5.501], [6.453, 6.13, 8.067], [8.397, 5.446, 5.561], [8.676, 1.32, 1.258], [2.864, 6.184, 6.821], [2.85, 2.059, 7.58], [5.017, 1.026, 4.639], [3.933, 9.707, 0.72], [5.899, 1.695, 9.714], [1.248, 1.692, 0.473], [6.876, 9.433, 2.587], [3.398, 8.78, 3.877], [8.219, 3.121, 7.884], [3.425, 4.602, 9.512], [7.052, 8.902, 9.86], [1.615, 0.993, 4.178], [0.039, 5.672, 8.665], [9.584, 8.236, 7.221], [3.818, 2.908, 1.847]], "O": [[6.587, 5.257, 1.483], [9.291, 1.372, 7.555], [6.947, 0.205, 0.707], [6.92, 4.439, 9.181], [7.875, 2.318, 10.121], [10.458, 7.931, 2.298], [4.894, 10.136, 2.94], [9.478, 4.14, 9.374], [6.869, 4.39, 6.695], [8.745, 9.355, 8.879], [10.252, 6.995, 10.184], [8.811, 10.199, 2.479], [8.712, 2.914, 5.611], [4.198, 2.707, 9.081], [3.459, 8.1, 7.535], [1.93, 5.906, 9.36], [6.535, 6.912, 9.903], [5.511, 8.424, 1.102], [6.666, 1.836, 7.914], [3.228, 10.474, 4.974], [7.935, 8.13, 1.193], [2.367, 3.517, 0.568], [2.043, 5.977, 2.723], [1.292, 1.479, 8.952], [10.013, 0.547, 10.471], [10.173, 2.824, 1.222], [4.489, 5.613, 8.042], [5.274, 10.143, 9.408], [4.614, 7.02, 3.334], [4.018, 5.967, 0.41], [1.973, 5.023, 5.192], [5.922, 2.896, 4.258], [0.604, 9.544, 7.833], [2.843, 8.672, 1.986], [5.433, 9.866, 6.037], [2.546, 8.935, 9.977], [0.88, 6.921, 7.151], [4.408, 2.4, 6.222], [3.332, 0.104, 7.796], [8.305, 9.487, 6.263], [10.126, 0.373, 4.523], [9.852, 4.961, 4.187], [5.63, 2.733, 1.11], [9.332, 7.234, 5.415], [8.047, 3.176, 2.346], [9.376, 5.358, 1.588], [2.279, 4.117, 7.676], [1.502, 1.964, 6.013], [6.267, 8.384, 7.888], [1.331, 9.163, 4.056], [4.454, 4.464, 2.871], [2.842, 7.256, 5.073], [6.736, 8.225, 4.157], [0.58, 2.865, 3.677], [9.824, 4.586, 6.926], [7.025, 0.496, 4.221], [3.279, 1.094, 0.785], [6.686, 6.838, 6.073], [4.566, 5.35, 5.347], [8.629, 6.592, 7.929], [3.355, 1.939, 3.491], [0.992, 0.507, 2.199], [7.034, 5.281, 4.035]], "Y": [[0.725, 6.885, 4.247], [1.902, 7.039, 0.822]]}}, "structure_relaxed_by_dft": {"cubic_cell_side_angstrom": 10.448, "positions_angstrom": {"Al": [[9.314, 7.093, 1.202], [10.086, 0.313, 8.686], [4.756, 9.422, 7.637], [3.406, 5.614, 3.822], [5.411, 3.786, 5.704], [10.436, 9.62, 2.897], [6.75, 8.646, 5.952], [9.827, 3.883, 2.681], [2.269, 9.197, 8.23], [6.362, 3.992, 2.854], [5.88, 6.545, 4.436], [5.554, 6.58, 0.958]], "Hf": [[8.023, 4.242, 0.407], [0.565, 3.669, 5.518], [8.538, 0.917, 5.492], [6.435, 6.102, 8.051], [8.369, 5.425, 5.542], [8.655, 1.315, 1.258], [2.854, 6.168, 6.816], [2.838, 2.058, 7.56], [4.999, 1.026, 4.621], [3.922, 9.688, 0.725], [5.878, 1.698, 9.696], [1.246, 1.688, 0.464], [6.853, 9.411, 2.579], [3.403, 8.749, 3.865], [8.202, 3.102, 7.862], [3.41, 4.607, 9.492], [7.027, 8.872, 9.832], [1.609, 0.979, 4.178], [0.056, 5.63, 8.617], [9.547, 8.202, 7.205], [3.793, 2.914, 1.847]], "O": [[6.575, 5.241, 1.484], [9.27, 1.364, 7.533], [6.913, 0.206, 0.712], [6.896, 4.407, 9.158], [7.85, 2.303, 10.097], [10.436, 7.913, 2.275], [4.87, 10.118, 2.919], [9.455, 4.111, 9.336], [6.847, 4.369, 6.682], [8.724, 9.33, 8.859], [10.207, 6.957, 10.129], [8.787, 10.155, 2.463], [8.672, 2.906, 5.593], [4.184, 2.713, 9.055], [3.461, 8.077, 7.521], [1.958, 5.953, 9.272], [6.499, 6.886, 9.886], [5.489, 8.402, 1.104], [6.64, 1.808, 7.89], [3.221, 10.44, 4.965], [7.905, 8.101, 1.191], [2.343, 3.529, 0.559], [2.031, 5.958, 2.715], [1.286, 1.465, 8.913], [9.987, 0.54, 10.441], [10.145, 2.825, 1.207], [4.479, 5.582, 8.016], [5.252, 10.112, 9.383], [4.602, 6.991, 3.303], [4.007, 5.941, 0.424], [1.997, 4.996, 5.164], [5.91, 2.881, 4.247], [0.604, 9.508, 7.794], [2.83, 8.644, 1.98], [5.415, 9.831, 6.009], [2.526, 8.929, 9.951], [0.862, 6.89, 7.088], [4.384, 2.405, 6.205], [3.328, 0.109, 7.765], [8.275, 9.458, 6.249], [10.08, 0.375, 4.494], [9.831, 4.943, 4.178], [5.627, 2.738, 1.141], [9.287, 7.225, 5.385], [8.036, 3.163, 2.346], [9.36, 5.347, 1.585], [2.212, 4.107, 7.665], [1.49, 1.947, 6.003], [6.257, 8.361, 7.869], [1.332, 9.141, 4.046], [4.445, 4.454, 2.879], [2.842, 7.238, 5.063], [6.701, 8.194, 4.142], [0.588, 2.852, 3.663], [9.79, 4.565, 6.898], [7.003, 0.488, 4.193], [3.278, 1.114, 0.777], [6.658, 6.813, 6.06], [4.564, 5.342, 5.338], [8.597, 6.547, 7.899], [3.34, 1.932, 3.482], [0.988, 0.51, 2.182], [7.011, 5.251, 4.022]], "Y": [[0.717, 6.877, 4.245], [1.884, 7.029, 0.816]]}}, "run_times": ["melt and quench on the learned potential PET-MAD-S 1.6 (with VASP's single points, to correct its pressure), 6 runs (98 to 103 atoms): 3,078 to 6,313 s each on 4 vCPUs (AMD EPYC, Intel Xeon).", "r²SCAN+rVV10 relaxation in VASP, 6 runs (98 to 103 atoms): 428 to 1,404 s each on 16 vCPUs (AMD EPYC).", "r²SCAN response to a field in VASP, 4 runs (98 to 103 atoms): 696 to 3,084 s each on 16 vCPUs (AMD EPYC, Intel Xeon).", "r²SCAN+rVV10 force constants in VASP, 4 runs (98 to 103 atoms): 432 to 809 s each on 16 vCPUs (AMD EPYC, Intel Xeon).", "r²SCAN+rVV10 elastic constants in VASP, 6 runs (98 to 103 atoms): 824 to 1,510 s each on 16 vCPUs (AMD EPYC, Intel Xeon).", "HSE06 levels in VASP, 4 runs (98 to 103 atoms): 204 to 267 s each on 16 vCPUs (AMD EPYC, Intel Xeon).", "r²SCAN optical spectrum in VASP, 4 runs (98 to 103 atoms): 563 to 837 s each on 16 vCPUs (AMD EPYC, Intel Xeon)."]}